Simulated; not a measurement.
{"formula": "TaNi4Al5", "space_group": "P4/mmm", "property": "optical response and colour of a metal", "method": {"name": "r²SCAN", "program": "dft", "known_error": "In our tests on 21 metals, its reflectance near 633 nm missed the measured one by 4 percentage points in the median, but by 19 to 28 in copper, TiN and AuAl₂, and in an earlier test by 38 in VN."}, "notes": ["The spectrum is that of independent particles, without local fields or spin–orbit coupling. The free electrons' damping isn't calculated, but taken as 0.1 eV. The transitions between bands are smeared by 0.1 eV, and their lifetimes, which would smooth peaks and dips, are left out.", "A reflectance is a flat surface's at normal incidence, and the colour is that of its mirror reflection in daylight. They and ε are means over polarisations. The film is free-standing and has that mean ε, and the sunlight is AM1.5G. The sphere is far smaller than the wavelength, and a value for a range is a mean over photon energy.", "The lowest plasmon is taken as the first energy at which ε₁ rises through zero with an ε₂ under 2, or under 5 if that zero is sharp. The strongest peak of energy loss can lie far higher. Over 8 eV ε₁ often grazes zero, so the plasmon can be many eV wide, and another zero could have counted. Its energy hasn't been tested against measurement."], "values": {"unscreened_plasma_energy_of_free_electrons_eV": 4.84, "least_unscreened_plasma_energy_over_polarisations_eV": 4.03, "polarisation_of_plasmon_and_onset": "across c", "lowest_plasmon_eV": 18.95, "interband_onset_eV": null, "reflectance_percent": {"450 nm": 47, "550 nm": 50, "633 nm": 56, "650 nm": 56}, "permittivity_at_633_nm": {"ε1": -3.8, "ε2": 17}, "interband_ε2": {"0.5 eV": 80, "0.75 eV": 33, "1 eV": 24, "1.25 eV": 19, "1.5 eV": 19, "2 eV": 16, "3 eV": 12, "5 eV": 9.7}, "plasmonic_quality_−ε1/ε2_at_633_nm": 0.22, "colour_CIELAB": {"L*": 76, "a*": 3, "b*": 3, "C*": 4}, "sunlight_absorbed_by_an_opaque_piece_percent": 40, "daylight_through_a_10_nm_film_percent": 29, "width_of_hyperbolic_range_eV": 0.0, "absorption_of_a_small_sphere_in_water_um2_per_um3": {"400 to 700 nm": 18, "700 to 1350 nm": 6.3}, "mean_interband_ε2_from_800_to_2500_nm": 30}, "structure": {"cell": {"a": 2.859, "c": 15.495}, "sites": [["Ta", "1a", 0, 0, 0], ["Ni", "2g", 0, 0, 0.2218], ["Ni", "2g", 0, 0, 0.4077], ["Al", "1d", 0.5, 0.5, 0.5], ["Al", "2h", 0.5, 0.5, 0.1305], ["Al", "2h", 0.5, 0.5, 0.3146]], "relaxed_in": "r²SCAN", "starting_structure": "a calculated one from the Alexandria database"}, "ground_state": {"method": "r²SCAN", "program": "dft", "energy_above_hull_meV_per_atom": 28, "magnetic_order": "none"}, "notes_on_the_results": {"notes": ["The free electrons' plasma energy is 4.84 eV (5.2 across c and 4.0 along c). The plasmon is given for light polarised across c, where the crystal conducts best. That polarisation's ε₁ first rises through zero at 3.16 eV, but with an ε₂ of 10 that is too damped to count as a plasmon. The lowest zero that is sharp, or has little loss, is the plasmon at 18.95 eV.", "Up to 8 eV, the mean ε₂ of the transitions between bands has a local peak of 12 at 4.6 eV. For light polarised across c, the ε₂ of the transitions between bands is already over 1 at 0.3 eV, the lowest energy that is looked at, so no onset is given. A clear window, in which it stays under 1 just above the plasmon, is looked for only where the plasmon lies under 5 eV.", "At 633 nm, depending on the polarisation, it reflects 58% across c and 52% along c, a contrast of 6 points.", "Between 0.5 and 5 eV, a small sphere of it in water absorbs with its most prominent peak at 4.12 eV, where its cross-section for each volume is 39 μm² per μm³ and ε is 0.07 + 8.6i for the polarisation that absorbs most. By 5 eV that cross-section has risen further, to 50. The sphere's plasmon needs ε₁ near −3.5 and a small ε₂.", "From 2.16 eV to 2.87 eV, ε₁ is negative for one polarisation and positive for another, and that is the widest of several such stretches. But to count as hyperbolic it has to be larger in size than ε₂ in both, and no such range is 0.05 eV wide. Within that stretch it comes nearest at 2.29 eV, where ε is −2.7 + 16i across c and 2.0 + 11i along c."]}, "run_times": {"this_property": ["r²SCAN single point with independent-particle optics (10 atoms, 484 k-points, 242-point k-mesh for the optics, 118 bands, k·p interpolation between the k-points): 1.8 min on 4 vCPUs (AMD EPYC)."]}}